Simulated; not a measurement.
{"formula": "Mg14GaBi", "space_group": "P-6m2", "property": "Bader charges", "method": {"name": "r²SCAN, with Bader's analysis of the density", "program": "our DFT code", "known_error": "In our tests on over 100 crystals, our DFT code's and VASP's mean charges of an element differed by 0.01 e in the median, and by about 0.3 e at most, in perchlorates, where our DFT code's match a calculation with all the electrons."}, "notes": ["A Bader charge is not an oxidation state: in a salt it's usually smaller, and in an alloy it also counts how the atoms share the space.", "Our own script averages the atoms' charges, and gives any maximum of the density on a bond between two like atoms of a non-metal or metalloid to those atoms.", "Electrons between the atoms, as in an electride, count as an atom's unless the density has a maximum there.", "The values leave out spin–orbit coupling."], "caution": "Some of these results are doubtful; see the notes after them.", "values": {"mean_charges_e": {"Mg": null, "Ga": -2.78, "Bi": -2.61}, "mean_basin_volumes_Å3": {"Mg": 13.4, "Ga": 47.2, "Bi": 52.2}, "electrons_outside_the_atoms_per_formula_unit": null}, "structure": {"cell": {"a": 6.328, "c": 10.348}, "sites": [["Mg", "2g", 0, 0, 0.2506], ["Mg", "3j", 0.835, 0.165, 0], ["Mg", "3k", 0.8332, 0.1668, 0.5], ["Mg", "6n", 0.5006, 0.4994, 0.241], ["Ga", "1c", "1/3", "2/3", 0], ["Bi", "1d", "1/3", "2/3", 0.5]], "relaxed_in": "r²SCAN", "starting_structure": "a calculated one from the Materials Project"}, "ground_state": {"method": "r²SCAN", "program": "our DFT code", "energy_above_hull_meV_per_atom": 56, "magnetic_order": "none"}, "notes_on_the_results": {"notes": ["The density has maxima away from the nuclei, whose 7.26 electrons per formula unit belong to no atom.", "Some are so faint that a small change of the density could remove them. Mg has +0.90 e with them and about +0.51 without, so its charge is not settled.", "The basins leave out 20% of the cell, where the density is under 0.001 electrons per bohr³ or belongs to no atom.", "The remaining notes are on the crystal's structure and ground state.", "Learned potentials relaxed some other structures of this formula and put them higher, and DFT didn't calculate them, so one may still be lower."]}, "run_times": {"this_property": ["Our DFT code, r²SCAN single point with Bader charges (16 atoms, 847 k-points): 41 s on 16 vCPUs (Intel Xeon)."]}}